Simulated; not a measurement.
{"formula": "MgCdSi2P4", "space_group": "I-4", "property": "electronic permittivity and Born charges", "method": {"name": "HSE06 perturbation theory, with the ions held, on the structure from r²SCAN", "program": "dft", "known_error": "In our tests of HSE06 on 19 crystals without moments, the electronic permittivity was typically 2% from the measured one, and at worst 35% too low."}, "notes": ["The indices and the reflectance, at normal incidence, hold well below the gap and above the vibrations, and the polarisability is by Clausius and Mossotti's relation. A single permittivity is a mean over directions, and the single index and the reflectance follow from the mean electronic permittivity. The principal indices are listed lowest first, and the birefringence is their spread.", "Tensors have x along a and y in the plane of a and b, and a Born tensor is that of the atom at its site's listed position, with a row for each direction of the field. An element's sites are numbered in the structure's order.", "The structure's stability wasn't tested in HSE06.", "The remaining notes are on the crystal's structure and ground state.", "The gap in r²SCAN is typically 20 to 30% too narrow, by our tests."], "structure": {"cell": {"a": 5.703, "c": 10.351}, "sites": [["Mg", "2a", 0, 0, 0], ["Cd", "2c", 0, 0.5, 0.25], ["Si", "2b", 0, 0, 0.5], ["Si", "2d", 0, 0.5, 0.75], ["P", "8g", 0.2057, 0.253, 0.6232]], "relaxed_in": "r²SCAN", "starting_structure": "a calculated one from the Open Quantum Materials Database"}, "values": {"electronic_permittivity": 8.22, "refractive_index": 2.87, "principal_refractive_indices": [2.856, 2.871, 2.871], "birefringence": 0.015, "reflectance_below_the_gap": 0.233, "electronic_polarisability_Å3_per_formula_unit": 28.4, "electronic_permittivity_tensor": [[8.24, 0, 0], [0, 8.24, 0], [0, 0, 8.16]], "born_charges_e": [{"site": "Mg", "mean": 2.0, "tensor": [[2.12, 0.09, 0], [-0.09, 2.12, 0], [0, 0, 1.74]]}, {"site": "Cd", "mean": 1.94, "tensor": [[2.13, -0.07, 0], [0.07, 2.13, 0], [0, 0, 1.55]]}, {"site": "Si1", "mean": 2.32, "tensor": [[2.14, -0.16, 0], [0.16, 2.14, 0], [0, 0, 2.69]]}, {"site": "Si2", "mean": 2.27, "tensor": [[2.3, 0.41, 0], [-0.41, 2.3, 0], [0, 0, 2.2]]}, {"site": "P", "mean": -2.13, "tensor": [[-2.08, -0.03, 0.07], [0.11, -2.26, -0.26], [-0.03, -0.14, -2.05]]}]}, "ground_state": {"method": "r²SCAN", "program": "dft", "energy_above_hull_meV_per_atom": 0, "magnetic_order": "none"}, "notes_on_the_results": {"notes": ["The field's k-mesh was a little too coarse. So the response is corrected by two thirds of the change that r²SCAN shows from that mesh to a converged one, since HSE06's electronic permittivity changed by about that share in our tests. Uncorrected, its mean is 8.12."]}, "run_times": {"this_property": ["HSE06 single point (8 atoms, 3×3×3 k-mesh): 17 s on 16 vCPUs (AMD EPYC).", "HSE06 DFPT permittivity and Born charges with their ground state, 2 runs (8 atoms): 3.7 min (3×3×3 k-mesh) and 15 min (5×5×5 k-mesh) on 16 vCPUs (AMD EPYC).", "r²SCAN DFPT permittivity and Born charges with their ground state, 2 runs (8 atoms, 5×5×5 k-mesh): 54 s and 1.7 min (6×6×6 k-mesh for the field's response in a reduced basis) on 16 vCPUs.", "Together these used 5.7 vCPU-hours."]}}